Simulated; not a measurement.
{"formula": "Y5Mg4Ru", "space_group": "P4/mmm", "property": "Mössbauer parameters", "of": {"nucleus": "99Ru"}, "method": {"name": "r²SCAN", "program": "dft", "known_error": "In our tests its isomer shifts missed 11 measured ones by 0.06 mm/s on average, of a range of 1.9."}, "notes": ["The parameters are for atoms at rest. Velocities are for the γ ray of 89.4 keV. The coupling is eQVzz, for the excited level's tabulated quadrupole moment Q of +231 mb (Stone, IAEA, INDC(NDS)-0833, 2021).", "The hyperfine field rests on the calculated magnetic order, leaves out its orbital and dipolar parts, which can be as large, and isn't given as a value. In our tests on two oxides, with parallel spins, it was 0.9 and 2.9 times the measured one.", "The isomer shift is against Ru metal, from the density at the nucleus by a straight line that is fitted to the measured shifts of 11 sites. Four of those are complex ions, which we calculated in salts of our own choice. We haven't compared this nucleus's calculated couplings with measured ones.", "The gradients are those of the magnetic state, whose order, uneven filling of the orbitals or slight distortion can give a site a gradient or an asymmetry that the structure's symmetry forbids."], "caution": "The crystal's structure or ground state is in some doubt; see the notes after the results.", "structure": {"cell": {"a": 3.584, "c": 20.176}, "sites": [["Y", "1a", 0, 0, 0], ["Y", "2g", 0, 0, 0.2071], ["Y", "2g", 0, 0, 0.4209], ["Mg", "2h", 0.5, 0.5, 0.1035], ["Mg", "2h", 0.5, 0.5, 0.3109], ["Ru", "1d", 0.5, 0.5, 0.5]], "relaxed_in": "r²SCAN", "starting_structure": "a calculated one from the Alexandria database"}, "values": {"sites": {"Ru": {"isomer_shift_mm_per_s": -0.13, "quadrupole_coupling_mm_per_s": -0.01, "Vzz_1e21_V_per_m2": -0.138, "asymmetry": 0, "Vzz_axis": "along c", "contact_hyperfine_field_T": null}}}, "ground_state": {"method": "r²SCAN", "program": "dft", "energy_above_hull_meV_per_atom": 22, "magnetic_order": "ferromagnetic", "kind_of_order_is_decided_in_this_method": false}, "notes_on_the_results": {"notes": ["At Ru the calculation gives a contact hyperfine field of −0.1 T, counted as positive along the crystal's net spin moment.", "By Löwdin's projections, Ru's d orbitals hold 7.53 electrons, and dxy + dx²−y² − (dxz + dyz)/2 − dz² is −0.10, with z along the axis of Vzz. These counts move charge from anions to cations, so they compare only between sites with like neighbours, and to about 0.03 electron. A positive imbalance makes Vzz more positive, but uneven p orbitals, which aren't counted, often outweigh it.", "The remaining notes are on the crystal's structure and ground state.", "The magnetic order is undecided, since the lowest states are too close to rank with confidence. DFT often gives a metal weak moments that the real one lacks, so this one's may not be real."]}, "run_times": {"this_property": ["r²SCAN single point with electric field gradients, 2 runs (10 atoms, spin-polarised): 41 s (784 k-points) and 50 s (1,536 k-points) on 16 vCPUs (AMD EPYC).", "r²SCAN single point (10 atoms, 392 k-points, spin-polarised): 33 s on 16 vCPUs (AMD EPYC).", "Together these used 33 vCPU-minutes."]}}